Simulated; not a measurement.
{"formula": "Cu3Ag", "space_group": "P4/nmm", "property": "phonon-limited electrical resistivity", "method": {"name": "Harmonic phonons and their coupling to the electrons by linear response in r²SCAN, without spin–orbit coupling, and then the Boltzmann equation, whose result our own script scales to the converged plasma energy", "program": "dft", "known_error": "In our tests it gave 0.35 to 1.6 times the measured resistivities of 37 compounds, and typically 0.85 times."}, "notes": ["Cu and Ag are ordered here on sites with like surroundings, over which a real sample may mix them at random. The resistivity is the ordered model's. Scattering by disorder is left out, and can far outweigh the phonons', so the disordered alloy's may be many times higher.", "The mesh of phonons stands for a supercell 14 Å wide. The electrons' smearing of 0.4 eV, with which the phonons were calculated, can hide a weak charge-density wave. For the sums over the Fermi surface, the phonons and their coupling were interpolated onto a much denser mesh.", "The resistivity that is given without an axis is the inverse of the conductivity's mean over directions, the mean free path is a mean too, and the plasma energy a root mean square.", "In our tests on 20 superconductors, λ in r²SCAN was typically 1.5 times the value inferred from experiment."], "caution": "Some of these results are doubtful; see the notes after them.", "values": {"resistivity_300K_microohm_cm": 2.5, "resistivity_by_axis_300K_microohm_cm": {"a": 2.4, "c": 2.6}, "resistivity_rise_300K_percent_per_K": 0.36, "resistivity_77K_microohm_cm": 0.44, "resistivity_of_8nm_wire_along_best_of_three_axes_300K_microohm_cm": 9.8, "current_weighted_mean_free_path_300K_nm": 32, "drude_lifetime_300K_fs": 27, "electronic_thermal_conductivity_by_wiedemann_franz_300K_W_per_m_K": 290, "plasma_energy_eV": 8.6, "plasma_energy_by_axis_eV": {"a": 8.8, "c": 8.2}, "root_mean_square_fermi_speed_1e6_m_per_s": 1.15, "states_of_both_spins_at_fermi_level_per_eV_per_atom": 0.28, "electron_phonon_coupling_lambda": 0.16, "transport_electron_phonon_coupling": 0.16, "phonon_energy_below_which_half_of_the_transport_coupling_lies_meV": 14, "phonon_energy_below_which_half_of_the_resistivity_at_77K_lies_meV": 12}, "structure": {"origin_choice": 2, "cell": {"a": 2.719, "c": 14.004}, "sites": [["Cu", "2c", 0.25, 0.25, 0.0561], ["Cu", "2c", 0.25, 0.25, 0.3312], ["Cu", "2c", 0.25, 0.25, 0.5561], ["Ag", "2c", 0.25, 0.25, 0.8064]], "relaxed_in": "r²SCAN", "starting_structure": "a calculated one from the Open Quantum Materials Database"}, "ground_state": {"method": "r²SCAN", "program": "dft", "energy_above_hull_meV_per_atom": 81, "magnetic_order": "none"}, "notes_on_the_results": {"notes": ["In μΩ cm, the resistivity is 1207 times the transport coupling, λ_tr, over the square of the plasma energy in eV, times 0.97 for how fully 300 K excites the phonons, and times 0.96 for the rest: the current favours the states that scatter least, and the bands change within kT of the Fermi level. The rise with temperature and the value at 77 K are by Ziman's formula, which at 77 K lay 10 to 80% above the full Boltzmann equation in our tests.", "The wire is a square one along a, the best of three directions at right angles, whose walls scatter every electron diffusely. Wires in other directions may differ: in our two tests on cubic metals, they gave up to 7% more in NiAl, and about twice as much in ReO₃.", "The mean free path isn't scaled to the converged plasma energy, and its convergence with the mesh for the Fermi surface wasn't checked. With an eighth of the points on the mesh for the Fermi surface, the resistivity comes out 3% lower, and changes by up to 4% along single directions, and the wire's differs by under 1%. The full mesh's density of states is within 3% of the converged one. The phonons' own mesh wasn't refined. The phonons were calculated directly at none of the wavevectors that would double the primitive cell, so an instability there could be missed.", "The remaining notes are on the crystal's structure and ground state.", "Another structure of this formula, one from OQMD in space group P4/nmm too but with its atoms arranged differently, lies 23 meV per atom below the crystal."]}, "run_times": {"this_property": ["r²SCAN single point, 2 runs (8 atoms): 5 s (98 k-points) and 23 s (900 k-points) on 4 vCPUs (Intel Xeon).", "r²SCAN relaxation (8 atoms, 392 k-points, 2 steps): 15 s on 4 vCPUs (Intel Xeon).", "r²SCAN DFPT electron–phonon coupling with its ground state, Boltzmann resistivity and Eliashberg equations (8 atoms, 200 k-points, 25-point q-mesh, 5,400-point fine k- and q-mesh): 10 min on 60 vCPUs (Intel Xeon).", "Together these used 10 vCPU-hours."]}}